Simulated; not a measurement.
{"step": "CHCCHCHO* → CHCHCCH* + O*", "face": "Rh(100)", "about": "Part of a network of reactions for the thermal atomic layer deposition of Rh on itself. The slab was cut from the crystal at rev-vdW-DF2's lattice (a = 3.811 Å), and is 7.6 Å thick, with its lowest 60% of atoms held. In rev-vdW-DF2 its surface energy is 14% above that of the lowest face that was tried, (111). In rev-vdW-DF2's tests of this slab with Cl, CO and an adatom, a finer k-mesh than the energies' moved an energy of adsorption by up to 0.01 eV (0.6%), a wider cell (where the site was the same) by 0.007 eV (0.4%), and more held layers by 0.02 eV (1.1%), where the percentages are of those energies' mean size.", "method": "Plane-wave PAW DFT in our DFT code. rev-vdW-DF2 made the structures and vibrations, from starts that learned potentials proposed, and r²SCAN+rVV10, optB88-vdW and RPBE are single points on those structures. optB88-vdW is close kin to rev-vdW-DF2, so their agreement shows little, and RPBE has no dispersion, so it binds large fragments too weakly. A star marks what is adsorbed. Each fragment is alone in its cell on a clean face, where a film that grows is crowded and rough. Energies are electronic, with no zero-point energy unless they say so. The slab is Rh80, with its lowest 48 atoms held, in a cell of 1.16 nm² by 25 Å, with a dipole correction. Its k-mesh is 2×2 shifted for structures and 3×3 for energies, which are extrapolated from a Gaussian smearing of 0.2 eV. Each energy had a search for lower electronic states. rev-vdW-DF2's also tested for a magnet, and the other methods have spin only where it found one. Wavenumbers are with the slab held still, so by the reduced mass the stretch of a bond to one of its atoms is too low, by up to about half where that atom is much the lighter. Reactants and products are each at their lowest found, and apart, from runs that aren't among those timed here. Atoms count as bonded within 1.22 times the sum of their covalent radii plus 0.1 Å, and hollows of different stacking aren't told apart.", "search": "The learned potential PET-MAD began 18 scans and 40 guesses with the bonds half made, and refined the lowest, which it also tried at 24 other places. Another learned potential climbed from 32 copies of the lowest tops. DFT tried 2 of the lowest paths, and a lower one may exist. Moves between sites and conformers are taken to be faster than the step. One calculator jumped between all these structures, which is the likely cause of any warning on its trajectory's energy.", "known_errors": ["Against 15 barriers of small molecules on Ru, Rh, Ir and NiAl, derived from measurements (three are those of functionals that match molecular beams, one of them RPBE), the mean absolute error was 0.41 eV (46% of the mean size) in rev-vdW-DF2, 0.50 (55%) in r²SCAN+rVV10, 0.35 (39%) in optB88-vdW and 0.16 (18%) in RPBE. On average rev-vdW-DF2 put the 7 from the gas 0.56 eV (77%) too low, the 5 splittings on the surface 0.29 eV (31%) too low and the 3 recombinations 0.28 eV (22%) too high. In rev-vdW-DF2, 29 differences between them of over 0.2 eV (0.87 on average) were 58% off, and 86% had the right sign. So rev-vdW-DF2 missed our pass mark (0.2 eV and 25%, with differences under 50% off and 85% right in sign). RPBE met it. Trends between faces are barely tested. No measured case had a halogen, a precursor or a large ligand, or was on Mo or a silicide.", "A random 162 steps were searched again on PET-MAD alone, about three times as hard and from another seed. In rev-vdW-DF2 its top was over 0.1 eV lower (about 14% of a typical barrier) in 24, and that much higher in 11. Only 10 of the lower ones were converged saddles that lead to the products, and those were at most 0.5 eV lower.", "As a test of the program alone, VASP made r²SCAN+rVV10 single points on the same structures for 1099 steps of smaller fragments without spin. Its barriers differed from our DFT code's by a mean 0.004 eV (0.6% of their mean size), and by at most 0.03."], "outcome": "The top is a saddle that was converged on DFT's forces, with a negative curvature along its mode. DFT relaxations from its two sides gave the structures before and after it. Those could stop at 0.05 eV/Å, so either may be a shelf and no true minimum.", "top_above_the_reactants_eV": {"rev-vdW-DF2": 1.11, "r²SCAN+rVV10": 1.18, "optB88-vdW": 1.09, "RPBE": 1.1, "range": "0.09 eV, 8% of their mean size (0.09 eV without RPBE)"}, "reaction_energy_eV": {"rev-vdW-DF2": -0.06, "r²SCAN+rVV10": -0.13, "optB88-vdW": -0.05, "RPBE": -0.03, "range": "0.10 eV, of values near zero (0.08 eV without RPBE)", "signs": "too near zero to tell"}, "rates": {"about": "By transition-state theory, at kT/h over the highest in free energy of the top and the two sides, with no tunnelling, diffusion or count of equivalent paths. Where two fragments meet, a constant is per site, and is to be multiplied by both coverages. The adsorbate's atoms vibrate harmonically on a rigid slab, with imaginary modes and those under 50 cm⁻¹ raised to that, which understates the entropy of what is loosely bound.", "°C": [200, 300, 400], "forward": {"rev-vdW-DF2_zero_point_change_to_the_top_eV": -0.08, "rev-vdW-DF2_prefactor_over_the_top_at_300_°C_per_s": "9.6e+12", "log10_rate_constant_per_s": {"rev-vdW-DF2": [1.9, 3.9, 5.3], "r²SCAN+rVV10": [1.2, 3.3, 4.8], "optB88-vdW": [2.2, 4.1, 5.5], "RPBE": [2.1, 4.0, 5.4], "range": [1.0, 0.8, 0.7], "range_without_RPBE": [1.0, 0.8, 0.7]}}, "backward": {"rev-vdW-DF2_zero_point_change_to_the_top_eV": 0.01, "rev-vdW-DF2_prefactor_over_the_top_at_300_°C_per_s": "2.9e+12", "log10_rate_constant_per_s": {"rev-vdW-DF2": [-0.2, 2.0, 3.6], "r²SCAN+rVV10": [-1.6, 0.8, 2.6], "optB88-vdW": [0.2, 2.4, 3.9], "RPBE": [0.3, 2.4, 3.9], "range": [1.9, 1.6, 1.3], "range_without_RPBE": [1.8, 1.6, 1.3]}}}, "in_rev-vdW-DF2": {"apart": {"CHCCHCHO*": "C to 2 Rh (×2); C to 1 Rh (×2); O to 2 Rh", "CHCHCCH*": "C to 2 Rh (×3); C to 1 Rh", "O*": "O to 4 Rh"}, "along_the_path": {"before": {"eV_against_the_top_on_the_structures_mesh": -1.09, "parting_C6–O8_Å": 1.38, "bonded": "C to 2 Rh (×2); C to 1 Rh (×2); O to 2 Rh"}, "top": {"eV_against_the_top_on_the_structures_mesh": 0.0, "parting_C6–O8_Å": 2.26, "bonded": "C to 2 Rh (×2); C to 1 Rh (×2); O to 2 Rh"}, "after": {"eV_against_the_top_on_the_structures_mesh": -0.75, "parting_C6–O8_Å": 4.2, "bonded": "C to 2 Rh (×3); C to 1 Rh; O to 4 Rh"}}, "at_the_top": {"bonds_to_the_slab_Å": {"C1–Rh(s)": [2.06, 2.08], "C3–Rh(s)": [2.02, 2.06], "C4–Rh(s)": [2.19], "C6–Rh(s)": [1.94], "O8–Rh(s)": [1.89, 1.99]}, "own_bonds_Å": {"C1–H2": 1.1, "C1–C3": 1.42, "C3–C4": 1.44, "C4–H5": 1.1, "C4–C6": 1.43, "C6–H7": 1.1}, "bader_charge_e": -1.01, "bader_charges_e": {"C1": -0.21, "H2": 0.07, "C3": -0.18, "C4": -0.06, "H5": 0.07, "C6": -0.08, "H7": 0.08, "O8": -0.7}, "work_function_eV": {"clean": 5.37, "with_it": 4.91}, "d_band_centre_of_the_bonded_atoms_when_clean_eV": -1.69, "largest_move_of_a_slab_atom_Å": 0.21, "wavenumbers_cm-1": "248i 147 233 320 348 387 425 448 501 529 534 575 680 690 815 913 1018 1073 1137 1217 1354 2958 2973 2987", "structure_Å": "C1 0.00 0.00 1.52; H2 -0.02 -0.52 2.49; C3 0.09 1.42 1.42; C4 0.87 2.42 2.10; H5 1.50 2.10 2.95; C6 0.78 3.82 1.85; H7 0.81 4.52 2.71; O8 -1.43 3.58 1.46; Rh(s) 1.34 -0.67 0.08; Rh(s) -1.33 -0.64 0.09; Rh(s) 1.51 2.02 0.05; Rh(s) -1.40 2.04 0.20; Rh(s) 1.30 4.68 0.19; Rh(s) -1.38 4.86 0.07"}}, "run_times": ["a search for a fragment's poses with the learned potential PET-MAD (88 atoms): 501 s on 16 vCPUs (AMD EPYC).", "a search for a step's saddles with the learned potential PET-MAD (88 atoms): 1,291 s on 16 vCPUs (AMD EPYC).", "rev-vdW-DF2 search for a saddle and its ends in our DFT code, with the learned potential PET-MAD choosing the steps (88 atoms): 1,009 s on 16 vCPUs (AMD EPYC).", "rev-vdW-DF2 relaxation of a slab in our DFT code (80 atoms): 67 s on 16 vCPUs (Intel Xeon).", "rev-vdW-DF2 single point on a slab in our DFT code, with a search for lower electronic states, 3 runs (80 to 88 atoms): 36 to 907 s each on 16 vCPUs (AMD EPYC, Intel Xeon).", "r²SCAN+rVV10 single point on a slab in our DFT code, with a search for lower electronic states, 2 runs (80 to 88 atoms): 157 to 222 s each on 16 vCPUs (AMD EPYC).", "optB88-vdW single point on a slab in our DFT code, with a search for lower electronic states, 2 runs (80 to 88 atoms): 129 to 158 s each on 16 vCPUs (Intel Xeon).", "RPBE single point on a slab in our DFT code, with a search for lower electronic states, 2 runs (80 to 88 atoms): 72 to 153 s each on 16 vCPUs (AMD EPYC, Intel Xeon).", "searches for saddles and their ends with a learned potential, and not DFT (88 atoms): 17 s on one shared H100.", "rev-vdW-DF2 force constants of an adsorbate by finite differences in our DFT code, 2 runs (88 atoms): 525 to 1,003 s each on 16 vCPUs (AMD EPYC, Intel Xeon)."]}